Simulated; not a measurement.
{"material": "amorphous Tm₀.₈Tb₀.₂O₁.₅ on Ge", "family": "amorphous insulators on silicon, germanium and other cubic channels", "design": {"channel": "Ge", "host": "Tm", "guest": "Tb", "share": 0.2, "nitrogen": 0}, "what": "one cell of amorphous Tm₀.₈Tb₀.₂O₁.₅", "formula": "Tb8Tm32O60", "method": "Quenched from the melt with the learned potential PET-MAD, which also gave the vibrations, and relaxed with its cell in r²SCAN (our DFT code). The gap with vibrations is from one snapshot, so its difference from the gap at rest is noisy. A gap is at Γ. It passes over one filled level for every 20 anions, and up to as many empty ones that are spread over fewer than ten atoms. The optical permittivity is from r²SCAN in VASP.", "check_against_measurements": {"summary": "This method failed its check, against internal photoemission from one group on 12 channels and photoemission from seven groups on silicon. Between channels, a change in the insulator's conduction edge over the channel's valence edge was 0.68 eV off (root mean square), where 0.5 was allowed and predicting no change gives 0.70. A change of insulator was 0.69 eV off for electrons, against 0.64, and 0.87 for holes, against 0.92. Without silica, both were about twice as far off as predicting no change. Against internal photoemission, the conduction edges of insulators other than silica lay 0.5 eV too low on silicon, on average, and 0.5 eV too high on germanium. Barriers for holes were 0.7 eV too high on average, and Al₂O₃'s and HfO₂'s on silicon 0.9 to 2.3 eV too high. Nine of the alloy channels weren't compared, SiGe among them. The channel's gap, which the barrier for electrons subtracts, is unchecked, as are the density, the permittivity and the bonds.", "properties": {}}, "known_limit": "Where our DFT code holds a lanthanide's 4f shell in the core, it uses pslibrary's PAW files with an added f projector. That projector was set by agreement with VASP, so a repeat in VASP isn't wholly independent.", "caveats": ["The learned potential treated Tb as Y. DFT has Tb with its 4f shell in the core, so the edges leave out any 4f levels.", "The learned potential treated Tm as Lu. DFT has Tm with its 4f shell in the core, so the edges leave out any 4f levels.", "By our own rule, a cell is partly crystallised if its cations' strongest Bragg peak is over half a perfect crystal's. Glassy ones have 0.15 to 0.4 of it, and some lie between.", "The hybrid's gaps of these glasses can miss those of real films by about 2 eV either way. Silica's is 9.9 eV against a measured 8.9 (Afanas'ev and Stesmans, 2000)."], "quench_ps": 13.8, "partly_crystallised": false, "density_g_cm3": 8.682, "optical_permittivity_zz": 3.752, "gap_ev": {"r2scan": 4.098, "hse06": 5.091, "dielectric_dependent_pbe0": 5.976, "dielectric_dependent_pbe0_with_vibrations": 5.843}, "cations": {"Tb": {"anions_around": 6.5, "median_bond_angstrom": 2.326}, "Tm": {"anions_around": 6.062, "median_bond_angstrom": 2.231}}, "largest_force_left_ev_angstrom": 0.019, "structure_from_learned_potential": {"lattice_angstrom": [[11.284, 0.0, 0.0], [0.0, 11.284, 0.0], [0.0, 0.0, 11.284]], "sites_fractional": [["O", 0.3003, 0.079, 0.2423], ["Tm", 0.3125, 0.3033, 0.6556], ["O", 0.3762, 0.3311, 0.2911], ["O", 0.2855, 0.4537, 0.7777], ["Tm", 0.9987, 0.1129, 0.1027], ["Tm", 0.2452, 0.9199, 0.3193], ["O", 0.8488, 0.7228, 0.2688], ["Tm", 0.4995, 0.3468, 0.9187], ["O", 0.5678, 0.4708, 0.7751], ["O", 0.2155, 0.2067, 0.7941], ["Tm", 0.8534, 0.8503, 0.8977], ["O", 0.9849, 0.409, 0.6786], ["Tm", 0.9986, 0.3144, 0.5212], ["O", 0.3829, 0.1742, 0.5119], ["O", 0.8824, 0.3863, 0.3904], ["Tb", 0.4466, 0.1549, 0.1522], ["Tm", 0.6846, 0.5855, 0.8841], ["Tm", 0.0234, 0.3728, 0.242], ["O", 0.1062, 0.2697, 0.1001], ["Tm", 0.5223, 0.5613, 0.595], ["O", 0.1261, 0.5187, 0.3062], ["O", 0.3006, 0.7032, 0.0066], ["Tm", 0.6344, 0.3045, 0.6769], ["Tb", 0.3105, 0.7805, 0.6141], ["O", 0.551, 0.7333, 0.9476], ["O", 0.1876, 0.341, 0.5095], ["O", 0.236, 0.6997, 0.7771], ["O", 0.8963, 0.4659, 0.1457], ["O", 0.4617, 0.6967, 0.7127], ["Tm", 0.2177, 0.3303, 0.9522], ["Tm", 0.7451, 0.3615, 0.1034], ["O", 0.9011, 0.1542, 0.5428], ["Tb", 0.5879, 0.8389, 0.7541], ["O", 0.0404, 0.9872, 0.242], ["O", 0.0451, 0.2141, 0.3511], ["O", 0.6512, 0.4207, 0.5247], ["O", 0.4753, 0.2352, 0.7566], ["O", 0.0699, 0.6921, 0.0704], ["O", 0.5765, 0.1346, 0.3078], ["Tm", 0.6844, 0.0062, 0.2141], ["Tm", 0.2269, 0.659, 0.177], ["Tm", 0.7326, 0.5245, 0.3899], ["Tb", 0.1519, 0.8033, 0.9204], ["O", 0.0958, 0.6565, 0.5797], ["O", 0.6612, 0.9214, 0.5859], ["O", 0.6414, 0.1716, 0.5417], ["Tm", 0.92, 0.7396, 0.6544], ["O", 0.3689, 0.5769, 0.2703], ["Tm", 0.4274, 0.8515, 0.042], ["Tm", 0.287, 0.4838, 0.4141], ["O", 0.9971, 0.6844, 0.8278], ["O", 0.7912, 0.9133, 0.0844], ["O", 0.3711, 0.2107, 0.9816], ["O", 0.9053, 0.1699, 0.9507], ["O", 0.6135, 0.2407, 0.0239], ["O", 0.1758, 0.0234, 0.4625], ["O", 0.1243, 0.772, 0.2908], ["Tm", 0.4954, 0.0209, 0.5296], ["Tb", 0.7758, 0.2057, 0.3775], ["O", 0.3573, 0.8075, 0.2101], ["O", 0.9443, 0.8448, 0.4862], ["O", 0.8441, 0.6364, 0.5023], ["Tb", 0.0116, 0.6629, 0.4057], ["O", 0.6054, 0.6056, 0.2439], ["O", 0.646, 0.3715, 0.2734], ["Tm", 0.7027, 0.7306, 0.1459], ["O", 0.3003, 0.9385, 0.935], ["Tb", 0.5193, 0.2924, 0.4203], ["Tm", 0.4884, 0.4703, 0.1784], ["O", 0.6206, 0.8445, 0.2822], ["Tm", 0.3784, 0.6058, 0.867], ["O", 0.8002, 0.0096, 0.3669], ["O", 0.4188, 0.4136, 0.5398], ["O", 0.3628, 0.6391, 0.4979], ["Tm", 0.3529, 0.0869, 0.8338], ["O", 0.8085, 0.6854, 0.9981], ["O", 0.819, 0.1815, 0.1778], ["Tm", 0.974, 0.8318, 0.1644], ["O", 0.7476, 0.7217, 0.7593], ["Tm", 0.4738, 0.7257, 0.3486], ["O", 0.0117, 0.9231, 0.9962], ["O", 0.7603, 0.2093, 0.7749], ["O", 0.4252, 0.9554, 0.6951], ["O", 0.6071, 0.4781, 0.0286], ["O", 0.5429, 0.0037, 0.0759], ["Tm", 0.2359, 0.1865, 0.3846], ["Tm", 0.9245, 0.3183, 0.8334], ["Tm", 0.7904, 0.0461, 0.6633], ["Tm", 0.1138, 0.5456, 0.7388], ["O", 0.9145, 0.9157, 0.7263], ["Tb", 0.7519, 0.8162, 0.4352], ["O", 0.3917, 0.879, 0.4492], ["O", 0.3673, 0.4529, 0.0117], ["O", 0.7079, 0.9704, 0.8365], ["O", 0.8136, 0.4424, 0.9107], ["Tm", 0.9536, 0.5639, 0.992], ["Tm", 0.7292, 0.1115, 0.9532], ["O", 0.6122, 0.6696, 0.4716], ["Tm", 0.9915, 0.0183, 0.425], ["O", 0.0671, 0.439, 0.9045]]}, "structure_after_r2scan": {"lattice_angstrom": [[11.36, -0.223, 0.117], [-0.223, 11.272, 0.131], [0.117, 0.131, 11.415]], "sites_fractional": [["O", 0.3018, 0.0816, 0.247], ["Tm", 0.3104, 0.3005, 0.6569], ["O", 0.3762, 0.3342, 0.2967], ["O", 0.283, 0.4499, 0.7777], ["Tm", 0.9868, 0.1116, 0.0993], ["Tm", 0.2507, 0.9182, 0.3232], ["O", 0.8468, 0.7203, 0.2706], ["Tm", 0.5001, 0.3464, 0.9197], ["O", 0.5721, 0.4712, 0.7735], ["O", 0.2159, 0.2004, 0.8001], ["Tm", 0.8575, 0.8591, 0.8966], ["O", 0.9855, 0.4074, 0.6799], ["Tm", 0.9995, 0.3199, 0.5201], ["O", 0.3811, 0.1716, 0.5153], ["O", 0.8837, 0.3909, 0.3905], ["Tb", 0.4511, 0.15, 0.1501], ["Tm", 0.6867, 0.5863, 0.8843], ["Tm", 0.019, 0.3719, 0.2393], ["O", 0.0977, 0.2694, 0.096], ["Tm", 0.5238, 0.5589, 0.594], ["O", 0.1261, 0.5165, 0.3103], ["O", 0.303, 0.6997, 0.0085], ["Tm", 0.6341, 0.3048, 0.6762], ["Tb", 0.3092, 0.7724, 0.612], ["O", 0.5461, 0.7277, 0.9362], ["O", 0.1894, 0.3375, 0.5159], ["O", 0.2384, 0.6952, 0.7821], ["O", 0.8951, 0.4683, 0.1454], ["O", 0.4586, 0.6915, 0.7064], ["Tm", 0.2163, 0.3273, 0.9491], ["Tm", 0.7428, 0.3618, 0.104], ["O", 0.8991, 0.1576, 0.5409], ["Tb", 0.5863, 0.8343, 0.7518], ["O", 0.0306, 0.9902, 0.2399], ["O", 0.0502, 0.22, 0.3558], ["O", 0.651, 0.4207, 0.5203], ["O", 0.4735, 0.2353, 0.7581], ["O", 0.0726, 0.6904, 0.0713], ["O", 0.5765, 0.1334, 0.3095], ["Tm", 0.69, 0.0121, 0.2191], ["Tm", 0.2266, 0.6585, 0.1798], ["Tm", 0.7348, 0.5289, 0.3843], ["Tb", 0.1572, 0.8005, 0.9216], ["O", 0.1029, 0.6628, 0.5804], ["O", 0.6592, 0.9218, 0.5843], ["O", 0.6385, 0.1717, 0.5437], ["Tm", 0.9209, 0.7434, 0.6558], ["O", 0.3686, 0.5783, 0.2677], ["Tm", 0.433, 0.8465, 0.0397], ["Tm", 0.2888, 0.4808, 0.414], ["O", 0.9992, 0.6854, 0.8251], ["O", 0.7922, 0.9278, 0.0802], ["O", 0.3695, 0.2072, 0.9824], ["O", 0.8927, 0.165, 0.9505], ["O", 0.6121, 0.2402, 0.0235], ["O", 0.1733, 0.0203, 0.4574], ["O", 0.1237, 0.7739, 0.2861], ["Tm", 0.4946, 0.021, 0.5305], ["Tb", 0.7735, 0.2095, 0.3841], ["O", 0.3602, 0.8089, 0.2098], ["O", 0.9464, 0.8442, 0.483], ["O", 0.8443, 0.6349, 0.5066], ["Tb", 0.0134, 0.6613, 0.4112], ["O", 0.6023, 0.6088, 0.2411], ["O", 0.6441, 0.3764, 0.2717], ["Tm", 0.7085, 0.7351, 0.1493], ["O", 0.3081, 0.9352, 0.9415], ["Tb", 0.5195, 0.2935, 0.4204], ["Tm", 0.486, 0.4715, 0.1778], ["O", 0.6274, 0.8454, 0.2831], ["Tm", 0.3786, 0.6042, 0.8687], ["O", 0.7985, 0.0131, 0.3721], ["O", 0.4191, 0.4122, 0.5387], ["O", 0.3654, 0.6355, 0.4954], ["Tm", 0.3535, 0.0864, 0.835], ["O", 0.8101, 0.6914, 0.9972], ["O", 0.8221, 0.1914, 0.1866], ["Tm", 0.9801, 0.8293, 0.1646], ["O", 0.7487, 0.7234, 0.7563], ["Tm", 0.4755, 0.7254, 0.3469], ["O", 0.0159, 0.9201, 0.9937], ["O", 0.7561, 0.2101, 0.7729], ["O", 0.4245, 0.9521, 0.6959], ["O", 0.6062, 0.4772, 0.0285], ["O", 0.5508, 0.0044, 0.0752], ["Tm", 0.2377, 0.1879, 0.3867], ["Tm", 0.9175, 0.3185, 0.8359], ["Tm", 0.7869, 0.0482, 0.6629], ["Tm", 0.1151, 0.544, 0.74], ["O", 0.912, 0.9211, 0.7209], ["Tb", 0.7528, 0.8173, 0.4389], ["O", 0.3936, 0.8777, 0.448], ["O", 0.3672, 0.4489, 0.0091], ["O", 0.7064, 0.9672, 0.8336], ["O", 0.8126, 0.4441, 0.9139], ["Tm", 0.953, 0.5663, 0.9894], ["Tm", 0.7154, 0.1026, 0.9535], ["O", 0.6146, 0.6667, 0.4656], ["Tm", 0.9903, 0.0231, 0.4217], ["O", 0.0646, 0.4392, 0.9044]]}, "run_times": ["r²SCAN and HSE06 on the channel's crystal in our DFT code (8 atoms): 44 s on 16 vCPUs (Intel Xeon).", "melt, quench and vibrations of the glass with PET-MAD, 6 runs (100 atoms): 2,456 to 2,581 s each on 4 vCPUs (AMD EPYC).", "r²SCAN relaxation of the glass in our DFT code, 6 runs (100 atoms): 135 to 754 s each on 16 vCPUs (AMD EPYC, Intel Xeon).", "levels of the glass in our DFT code, once with HSE06 and twice with dielectric-dependent PBE0, 6 runs (100 atoms): 477 to 664 s each on 16 vCPUs (Intel Xeon).", "melt and quench of the insulator on the channel with PET-MAD, 10 runs (229 atoms): 609 to 1,451 s each on 16 vCPUs (AMD EPYC, Intel Xeon).", "r²SCAN relaxation of the stack in our DFT code, 10 runs (229 atoms): 296 to 774 s each on 16 vCPUs (AMD EPYC, Intel Xeon)."]}